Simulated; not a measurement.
{"formula": "Mg4IrCu3", "space_group": "P4/mmm", "property": "relaxed structure and formation energy", "method": {"name": "r²SCAN", "program": "dft", "known_error": "On alloys and other crystals with few anions or none in our tests, it missed measured formation enthalpies by 0.05 eV per atom and volumes by 1.5% on average. Its competing phases and elements may have used any of our builds. Put on one zero, their energies agreed within 0.13 meV per atom in nine of ten, but about one magnetic run in fifty ended in another state."}, "notes": ["A learned potential took the relaxation's first steps, and DFT finished it. No distortion of lower symmetry was looked for, except any that an order of spins or orbitals brings, so the crystal may be unstable against one.", "The values with spin–orbit coupling rest on a further run, with no atom moved. All the others leave it out.", "The hull is built from a list of measured and predicted phases of these elements, in the same method. Most of those were relaxed by a learned potential and then loosely by DFT, which in a few left the potential's cell as it was.", "In our tests the cohesive energies of 22 transition metals missed by 0.4 eV per atom on average, and a compound carries its elements' errors in proportion.", "The states at the Fermi level are averaged over about 0.1 eV.", "A label such as Cu1 counts that element's sites, in the structure's order.", "The formation energy is relative to hcp Mg, fcc Ir and fcc Cu.", "Our list of phases has no other structure of this formula, so none was compared."], "values": {"formation_energy_eV_per_atom": -0.154, "energy_above_hull_meV_per_atom": 75, "cohesive_energy_eV_per_atom": 3.36, "band_gap_eV": 0.0, "states_at_fermi_level_per_eV_per_atom": 0.37, "unenhanced_sommerfeld_coefficient_mJ_per_K2_per_mol_of_atoms": 0.87, "density_g_per_cm3": 6.63, "volume_Å3_per_atom": 15.03, "magnetic_order": "none", "formation_energy_with_spin_orbit_eV_per_atom": -0.146, "band_gap_with_spin_orbit_eV": 0.0, "states_at_fermi_level_with_spin_orbit_per_eV_per_atom": 0.37, "dimensions_of_bonding": 3, "is_polar": false, "nearest_neighbours_Å": {"Mg–Cu": 2.68, "Mg–Ir": 2.68}, "neighbours": {"Mg": "2 Ir at 2.68 Å, 6 Cu (2 at 2.68 and 4 at 2.70 Å) and 6 Mg (1 at 3.03, 1 at 3.12 and 4 at 3.13 Å)", "Ir": "8 Mg at 2.68 Å and 6 Cu (2 at 3.07 and 4 at 3.13 Å)", "Cu1": "8 Mg at 2.70 Å, 2 Ir at 3.07 Å and 4 Cu at 3.13 Å", "Cu2": "8 Mg at 2.68 Å, 2 Cu at 3.07 Å and 4 Ir at 3.13 Å", "Cu3": "8 Mg at 2.70 Å and 6 Cu (2 at 3.07 and 4 at 3.13 Å)"}, "lowest_mixture_of_other_formulas": [{"formula": "MgCu2", "space_group": "Fd-3m", "share_of_atoms": 0.45, "formation_energy_eV_per_atom": -0.126, "structure_is_from": "the Materials Project"}, {"formula": "Mg3Ir", "space_group": "P6_3cm", "share_of_atoms": 0.4, "formation_energy_eV_per_atom": -0.35, "structure_is_from": "the Materials Project"}, {"formula": "Mg2IrCu3", "space_group": "R-3m", "share_of_atoms": 0.15, "formation_energy_eV_per_atom": -0.215, "structure_is_from": "Alexandria"}], "energy_above_that_mixture_meV_per_atom": 75}, "structure": {"cell": {"a": 4.421, "c": 6.15}, "sites": [["Mg", "4i", 0, 0.5, 0.2467], ["Ir", "1a", 0, 0, 0], ["Cu", "1b", 0, 0, 0.5], ["Cu", "1c", 0.5, 0.5, 0], ["Cu", "1d", 0.5, 0.5, 0.5]], "relaxed_in": "r²SCAN", "before_relaxation": {"source": "a calculated one from the Alexandria database", "space_group": "P4/mmm", "cell": {"a": 4.51, "c": 6.093}, "sites": [["Mg", "4i", 0, 0.5, 0.2459], ["Ir", "1a", 0, 0, 0], ["Cu", "1b", 0, 0, 0.5], ["Cu", "1c", 0.5, 0.5, 0], ["Cu", "1d", 0.5, 0.5, 0.5]]}}, "notes_on_the_results": {"notes": ["No lower state came from starting with parallel or opposed spins."]}, "run_times": {"relaxation_and_ground_state": ["The learned potential PET-MAD, first guess at the structure, which DFT may not use (8 atoms): 11 s on 4 vCPUs (Intel Xeon).", "r²SCAN single point, 9 runs: from 8 s (8 atoms, 256 k-points, light settings) to 33 s (16 atoms, 128 k-points, spin-polarised, light settings) on 4 vCPUs (Intel Xeon), summing to 2.9 min.", "r²SCAN single point (16 atoms, 128 k-points, spin-polarised, light settings): 7 s on 16 vCPUs (AMD EPYC).", "r²SCAN relaxation (8 atoms, 300 k-points, 5 steps): 19 s on 4 vCPUs (Intel Xeon).", "r²SCAN relaxation (8 atoms, 720 k-points, 5 steps): 6 s on 16 vCPUs (AMD EPYC).", "r²SCAN single point with band energies (8 atoms, 392 k-points, bands at 186 k-points): 19 s on 4 vCPUs (Intel Xeon).", "r²SCAN single point with density of states (8 atoms, 245 k-points, 1,960-point k-mesh for the density of states): 16 s on 4 vCPUs (Intel Xeon).", "r²SCAN+SOC single point with density of states (8 atoms, 245 k-points, 1,960-point k-mesh for the density of states): 11 s on 16 vCPUs (AMD EPYC).", "Together these used 22 vCPU-minutes."]}}